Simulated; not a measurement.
{"formula": "AgInS2", "space_group": "I-42d", "property": "point defect", "of": {"defect": "Ag on In's site"}, "method": {"name": "r²SCAN supercell at one k-point, searched from several starting structures in PBEsol, corrected for its size, and set against HSE06's band edges, with the energies of the states that are stable or nearly so from a larger supercell of 96 atoms", "program": "VASP 6.6.1, with our DFT code for the band edges and the permittivity, and pydefect 0.10.1 for the correction", "known_error": "This sort of defect wasn't checked systematically, but donors' levels deeper than 0.1 eV were 0.4 eV from measured ones on average, and anion vacancies' 0.6 eV; formation energies were 0.5 eV off for Schottky and Frenkel pairs, nearly all in halides, and a like calculation of neutral oxygen vacancies was 0.8 eV off; those tests had no larger supercell."}, "notes": ["Charges from +4 to −4 were calculated, in a supercell of 48 atoms whose images lie 10.9 Å apart. There, at one mean-value k-point, away from Γ, VASP relaxed 36 defect structures with PBEsol, and then, with r²SCAN, the best at each charge that the defect held. A relaxation stops, often at its first step in the second functional, once it is predicted to gain under 4 meV more in the first or 8 meV in the second, and that gain is counted. One that runs out of steps may have up to 50 meV left. The size correction (after Kumagai and Oba) uses a static permittivity of 9.5 to 10.1 by axis.", "The remaining notes are on the crystal's structure and ground state.", "r²SCAN puts Cu's and Ag's filled d levels too high, so such a compound's gap is typically 0.6 to 1.1 eV too narrow, and can close."], "caution": "Some of these results are doubtful; see the notes after them.", "values": {"host_band_gap_eV": 1.47, "stable_charges": [1, -1, -2], "further_charges_may_be_stable": true, "transition_levels": [{"charges": "+1/-1", "above_valence_band_eV": null, "below_conduction_band_eV": null}, {"charges": "-1/-2", "above_valence_band_eV": 1.18, "below_conduction_band_eV": 0.28}], "formation_energy_with_fermi_level_at_valence_band_top_eV": {"+2": 2.24, "+1": 1.27, "-1": 1.89, "-2": 3.07}, "formation_energy_with_fermi_level_in_mid_gap_eV": 1.16, "growth_for_these_energies": {"favours_the_defect": "most", "chemical_potentials_from_elements_at_0_K_eV": {"Ag": -0.17, "In": -2.06}, "in_equilibrium_with": ["solid Ag₂S from the Materials Project", "solid AgS₂ (structure by analogy)"]}, "opposite_growth": {"chemical_potentials_from_elements_at_0_K_eV": {"Ag": 0.0, "In": -0.93}, "in_equilibrium_with": ["elemental Ag", "solid AgIn₅S₈ from the Materials Project"], "adds_to_formation_energy_eV": 0.96}, "unpaired_electrons": {"+1": 1, "-1": 1, "-2": 0}}, "structure": {"cell": {"a": 5.897, "c": 11.328}, "sites": [["Ag", "4a", 0, 0, 0], ["In", "4b", 0, 0, 0.5], ["S", "8d", 0.2618, 0.25, 0.125]], "relaxed_in": "r²SCAN", "starting_structure": "a measured one from the Crystallography Open Database"}, "ground_state": {"method": "r²SCAN", "program": "our DFT code", "energy_above_hull_meV_per_atom": 0, "magnetic_order": "none"}, "notes_on_the_results": {"notes": ["Aligned by the mean electrostatic potential, HSE06's valence-band top lies 0.47 eV below r²SCAN's, and its conduction-band bottom 0.18 eV above r²SCAN's, whose gap is 0.81 eV with the supercell's settings. Unless it is said below, a deep level stays put while those edges move, so its depth changes by that edge's shift.", "With r²SCAN, VASP also relaxed the states that are stable or nearly so in a larger supercell, of 96 atoms whose images lie 13.7 Å apart, and corrected them likewise. That changed their energies by −0.04 eV at +1, +0.08 eV at 0, +0.02 eV at −1, +0.07 eV at −1 with the hole trapped and −0.04 eV at −2. The results include those changes, while the structures, the relaxation that follows a capture and any other state's energy are the first cell's. Counting from the valence-band top, the first cell alone gave (+1/0) at 0.27 eV; (0/−1) at 0.30 eV; (−1/−2) at 1.24 eV. Not all of that is settled.", "It isn't clear whether one of its orbitals shifts with a band edge from r²SCAN to HSE06, which leaves its donor level (between 1.16 and 1.47 eV below the conduction-band bottom) and its acceptor level (between 0.31 and 0.71 eV above the valence-band top) unsettled.", "At a charge of −2, it has 4 S at 2.52 Å, where In had 4 S at 2.48 Å. At a charge of −1, with one unpaired electron and 49% of the atoms' spin on one Ag and three S, it has 4 S at 2.49 to 2.51 Å, where In had 4 S at 2.48 Å. At a charge of +1, with one unpaired electron and 57% of the atoms' spin on three S and three Ag, it has 4 S at 2.37 to 2.87 Å, where In had 4 S at 2.48 Å, and lies 0.9 Å off the site, and 2 S atoms have moved 0.9 to 1.1 Å off their sites, and two S have formed a bond of 2.09 Å.", "The following capture's numbers are only for information, and aren't settled, since the energy of one of its two charges isn't. At a charge of +1 the defect can capture an electron from the conduction-band bottom, which frees 1.09 eV. Its luminescence isn't settled, since with the atoms held the charge of 0 didn't stay on the defect, so these numbers are only for information. The atoms then move, by 19.0 amu^½ Å in mass-weighted distance, and give 2.19 eV to phonons, which is more than that, so it gives off no light. Of that relaxation, 0.06 eV is the correction for the cell's size, mostly for the ions' polarisation beyond it. The motion and its forces are only those within the cell. By the forces that set off that motion, the phonons' mean energy is 7 meV, and so the Huang–Rhys factor is 307. The two states' parabolas cross 0.14 eV up, which is the classical barrier to capture without light. Any error in HSE06's gap passes into these energies. This capture is at the level (+1/0), 0.38 eV above the valence-band top and 1.09 eV below the conduction-band bottom. That isn't among the levels above, since the state at a charge of 0 misses being stable by 0.07 eV where it comes nearest. In that state, with two unpaired electrons and 46% of the atoms' spin on one Ag and four S, it has 4 S at 2.49 Å, where In had 4 S at 2.48 Å.", "Where Ag has a partly filled d or f shell, its levels are less sure, since r²SCAN misplaces such a shell. That near the conduction-band bottom, and at so high a charge, (−1/−2) may not lie in the gap at all, given the error of the correction for the cell's size.", "These numbers aren't settled, and are only for information. With the Fermi level at the valence-band top, the formation energy came out at 3.06 eV at a charge of +3 and 1.65 eV at 0. Counted from the valence-band top, the runs put the level (+1/−1) at 0.31 eV.", "With the Fermi level at the valence-band top, the formation energy is 3.87 eV at a charge of +4. By these runs that charge is never stable, and in a larger cell the defect may not keep it.", "At a charge of +2, where it isn't stable, the last carriers may be the band's own, which only so small a cell holds near the defect. Each charge's spin was chosen at a k-point that splits degenerate levels, and in PBEsol unless another came close there, so a higher one may be the true one. Only the nearest neighbours are listed, so longer bonds may be left out."]}, "run_times": {"this_property": ["Our DFT code, r²SCAN single point (8 atoms, 75 k-points): 8 s on 4 vCPUs (Intel Xeon).", "Our DFT code, HSE06 single point with band energies (8 atoms, 75 k-points, bands at 2 k-points): 42 s on 16 vCPUs (AMD EPYC).", "Our DFT code, r²SCAN single point with band energies (8 atoms, 5×5×5 k-mesh, bands at 4 k-points): 10 s on 4 vCPUs (AMD EPYC).", "Our DFT code, r²SCAN DFPT Γ-point phonons, permittivity and Born charges with their ground state (8 atoms, 147 k-points, further k-points of its own for the field's response): 46 s on 16 vCPUs (Intel Xeon).", "pydefect, finite-size charge corrections, 48 runs: 1 to 3 s each on 4 vCPUs, summing to 98 s.", "Its runs, timed or not, include those on the perfect crystal, and any on an element, but not those behind its hull of competing phases."]}}